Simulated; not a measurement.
{"formula": "Na2PmYS4", "space_group": "P2/m", "property": "band gap", "method": {"name": "HSE06, without phonons or spin–orbit coupling", "program": "our DFT code", "known_error": "In our tests on six semiconductors with 4f electrons in the core, HSE06's gap was narrower than the measured one, mostly an edge of absorption, by 0.35 eV on average and by up to 0.6."}, "notes": ["Real 4f levels can lie within the gap, and absorb light below it.", "Coordinates of k are in the reciprocal axes of the conventional cell.", "The remaining notes are on the crystal's structure and ground state.", "Pm is calculated as trivalent, with its 4f electrons held in the core, so their moment and levels are left out. Its PAW file is pslibrary's, regenerated with an added f projector that was set by agreement with VASP."], "values": {"band_gap_eV": 3.15, "gap_type": "direct", "valence_top_at": "Γ", "conduction_bottom_at": "Γ", "least_direct_gap_eV": 3.15}, "structure": {"cell": {"a": 6.989, "b": 4.034, "c": 7.029, "beta": 109.35}, "sites": [["Na", "1a", 0, 0, 0], ["Na", "1e", 0.5, 0.5, 0], ["Pm", "1f", 0, 0.5, 0.5], ["Y", "1g", 0.5, 0, 0.5], ["S", "2m", 0.2504, 0, 0.7327], ["S", "2n", 0.2626, 0.5, 0.2703]], "relaxed_in": "r²SCAN", "starting_structure": "a calculated one from the Alexandria database"}, "ground_state": {"method": "r²SCAN", "program": "our DFT code", "energy_above_hull_meV_per_atom": 4, "band_gap_eV": 2.6, "magnetic_order_without_4f_moments": "none"}, "notes_on_the_results": {"notes": ["The conduction bands are as low at the zone-boundary point k = (0.5, 0.5, −0.5), to within 0.01 eV."]}, "run_times": {"this_property": ["Our DFT code, HSE06 single point with band energies (8 atoms, 54 k-points, bands at 6 k-points): 73 s on 16 vCPUs (Intel Xeon)."]}}